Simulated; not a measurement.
{"material": "amorphous La₀.₉Y₀.₁O₁.₅ on Si", "family": "amorphous insulators on silicon, germanium and other cubic channels", "design": {"channel": "Si", "host": "La", "guest": "Y", "share": 0.1, "nitrogen": 0}, "what": "one periodic stack of amorphous La₀.₉Y₀.₁O₁.₅ and Si(001), with two interfaces", "formula": "La36Y4O76Si88", "method": "A stack is periodic, with two abrupt interfaces on Si(001), and has no native oxide, interlayer, hydrogen or fixed charge. The insulator has just enough extra anions to take the electrons of the faces' cut bonds. The insulator was melted and quenched between the faces by the learned potential PET-MAD, with every mass set to 25 u, under restraints that keep the channel whole, its back bonds free of anions, the anions apart and the film unpolarised. Then r²SCAN relaxed it for up to about eight steps at one k-point, with the channel's inner planes held, and lined up the two sides by the potentials at their atoms. The insulator's edges are medians over 6 cells of the glass alone, which PET-MAD quenched and r²SCAN relaxed. They are from PBE0 with 1/ε∞ of exact exchange, in one snapshot of PET-MAD's zero-point and 300 K vibrations. The channel's edges are HSE06's at r²SCAN's lattice, with the valence edge raised as spin–orbit coupling raises r²SCAN's. The code is our DFT code, but for the channel's lattice and spin–orbit shift and the glass's ε∞, which are VASP's.", "check_against_measurements": {"summary": "This method failed its check, against internal photoemission from one group on 12 channels and photoemission from seven groups on silicon. Between channels, a change in the insulator's conduction edge over the channel's valence edge was 0.68 eV off (root mean square), where 0.5 was allowed and predicting no change gives 0.70. A change of insulator was 0.69 eV off for electrons, against 0.64, and 0.87 for holes, against 0.92. Without silica, both were about twice as far off as predicting no change. Against internal photoemission, the conduction edges of insulators other than silica lay 0.5 eV too low on silicon, on average, and 0.5 eV too high on germanium. Barriers for holes were 0.7 eV too high on average, and Al₂O₃'s and HfO₂'s on silicon 0.9 to 2.3 eV too high. Nine of the alloy channels weren't compared, SiGe among them. The channel's gap, which the barrier for electrons subtracts, is unchecked, as are the density, the permittivity and the bonds.", "properties": {}}, "caveats": ["The potential feels no long-range field, and it sets where the ions near the interface end up, and so the interface's dipole. Melting eight pairs again in r²SCAN moved their mean barriers by up to 0.7 eV, and the standard errors leave that out.", "A stack has a gap if r²SCAN gives it over 0.3 eV at its one k-point. The others are averaged in, and the mean is unsound if they are the majority.", "By our own rule, a cell is partly crystallised if its cations' strongest Bragg peak is over half a perfect crystal's. Glassy ones have 0.15 to 0.4 of it, and some lie between.", "The hybrid's gaps of these glasses can miss those of real films by about 2 eV either way. Silica's is 9.9 eV against a measured 8.9 (Afanas'ev and Stesmans, 2000)."], "against_photoemission": "This very pair wasn't compared. In the check's AlLaO₃ on Si, the insulator's conduction edge over the channel's valence edge is within 0.1 eV of one group's measured value, and the barrier for holes is 0.36 eV above what follows from that group's gap of the insulator. In the check's LaLuO₃ on Si, the insulator's conduction edge over the channel's valence edge is 0.12 eV below one group's measured value, and the barrier for holes is 0.21 eV above what follows from that group's gap of the insulator. In the check's LaScO₃ on Si, the insulator's conduction edge over the channel's valence edge is 0.18 eV below one group's measured value, and the barrier for holes is within 0.1 eV of what follows from that group's gap of the insulator. This design may miss by another amount.", "this_stack": {"electron_barrier_ev": 1.658, "hole_barrier_ev": 2.349, "r2scan_gap_at_one_k_point_ev": 1.185}, "mean_of_all_stacks": {"electron_barrier_ev": 1.747, "hole_barrier_ev": 2.261, "percent_with_a_gap": 100.0}, "partly_crystallised": false, "strongest_bragg_peak_of_the_cations": 0.325, "mean_atom_of_the_channel_faces": {"bonds_to_insulator_anions": 2.0, "bonds_to_insulator_cations": 0.0, "bonds_along_the_face": 0.0, "share_with_under_four_bonds": 0.0}, "largest_force_left_ev_angstrom": 0.082, "quench_ps": 14.1, "structure_from_learned_potential": {"lattice_angstrom": [[10.88, 0.0, 0.0], [0.0, 10.88, 0.0], [0.0, 0.0, 32.056]], "sites_fractional": [["Si", 0.9632, 0.9846, 0.4245], ["Si", 0.2757, 0.257, 0.4248], ["Si", 0.9758, 0.4802, 0.4275], ["Si", 0.2816, 0.7621, 0.4248], ["Si", 0.4855, 0.9778, 0.4242], ["Si", 0.767, 0.274, 0.4279], ["Si", 0.4797, 0.4759, 0.4303], ["Si", 0.7686, 0.7617, 0.4173], ["Si", 0.1242, 0.3707, 0.3866], ["Si", 0.3813, 0.122, 0.3811], ["Si", 0.1242, 0.8747, 0.3867], ["Si", 0.3804, 0.6177, 0.3834], ["Si", 0.6272, 0.3805, 0.3853], ["Si", 0.8677, 0.1306, 0.3823], ["Si", 0.6268, 0.8769, 0.3802], ["Si", 0.8824, 0.6201, 0.3798], ["Si", 0.0022, 0.2496, 0.3408], ["Si", 0.2479, 0.9991, 0.3409], ["Si", 0.0059, 0.751, 0.3399], ["Si", 0.2467, 0.4974, 0.3414], ["Si", 0.5056, 0.2523, 0.3404], ["Si", 0.7488, 0.0039, 0.3386], ["Si", 0.5005, 0.7473, 0.3397], ["Si", 0.7483, 0.5009, 0.3396], ["Si", 0.125, 0.125, 0.297], ["Si", 0.375, 0.375, 0.297], ["Si", 0.125, 0.625, 0.297], ["Si", 0.375, 0.875, 0.297], ["Si", 0.625, 0.125, 0.297], ["Si", 0.875, 0.375, 0.297], ["Si", 0.625, 0.625, 0.297], ["Si", 0.875, 0.875, 0.297], ["Si", 0.0, 0.0, 0.2545], ["Si", 0.25, 0.25, 0.2545], ["Si", 0.0, 0.5, 0.2545], ["Si", 0.25, 0.75, 0.2545], ["Si", 0.5, 0.0, 0.2545], ["Si", 0.75, 0.25, 0.2545], ["Si", 0.5, 0.5, 0.2545], ["Si", 0.75, 0.75, 0.2545], ["Si", 0.125, 0.375, 0.2121], ["Si", 0.375, 0.125, 0.2121], ["Si", 0.125, 0.875, 0.2121], ["Si", 0.375, 0.625, 0.2121], ["Si", 0.625, 0.375, 0.2121], ["Si", 0.875, 0.125, 0.2121], ["Si", 0.625, 0.875, 0.2121], ["Si", 0.875, 0.625, 0.2121], ["Si", 0.0, 0.25, 0.1697], ["Si", 0.25, 0.0, 0.1697], ["Si", 0.0, 0.75, 0.1697], ["Si", 0.25, 0.5, 0.1697], ["Si", 0.5, 0.25, 0.1697], ["Si", 0.75, 0.0, 0.1697], ["Si", 0.5, 0.75, 0.1697], ["Si", 0.75, 0.5, 0.1697], ["Si", 0.125, 0.125, 0.1273], ["Si", 0.375, 0.375, 0.1273], ["Si", 0.125, 0.625, 0.1273], ["Si", 0.375, 0.875, 0.1273], ["Si", 0.625, 0.125, 0.1273], ["Si", 0.875, 0.375, 0.1273], ["Si", 0.625, 0.625, 0.1273], ["Si", 0.875, 0.875, 0.1273], ["Si", 0.9968, 0.0037, 0.085], ["Si", 0.2496, 0.2512, 0.0839], ["Si", 0.9994, 0.5011, 0.0839], ["Si", 0.2536, 0.7479, 0.0865], ["Si", 0.5025, 0.9981, 0.0853], ["Si", 0.7474, 0.2531, 0.0847], ["Si", 0.5013, 0.4993, 0.0834], ["Si", 0.7487, 0.7515, 0.0833], ["Si", 0.1252, 0.3749, 0.0403], ["Si", 0.3803, 0.1262, 0.0438], ["Si", 0.1302, 0.879, 0.0471], ["Si", 0.3767, 0.6261, 0.0419], ["Si", 0.6287, 0.3797, 0.0396], ["Si", 0.8695, 0.1267, 0.0421], ["Si", 0.6235, 0.8756, 0.0401], ["Si", 0.8738, 0.628, 0.0406], ["Si", 0.9757, 0.2684, 0.0003], ["Si", 0.269, 0.9839, 0.0041], ["Si", 0.0258, 0.7418, 0.0051], ["Si", 0.2322, 0.5236, 0.9995], ["Si", 0.5178, 0.2336, 0.0002], ["Si", 0.7282, 0.0219, 0.9985], ["Si", 0.4779, 0.7696, 0.9984], ["Si", 0.7714, 0.4873, 0.9958], ["O", 0.8754, 0.373, 0.4439], ["O", 0.5242, 0.0214, 0.4715], ["O", 0.4856, 0.7971, 0.8165], ["La", 0.8995, 0.4004, 0.7835], ["O", 0.676, 0.7298, 0.6302], ["O", 0.0106, 0.8149, 0.9617], ["O", 0.4647, 0.6883, 0.5463], ["O", 0.3671, 0.8739, 0.8959], ["La", 0.2092, 0.7457, 0.9206], ["O", 0.1358, 0.1304, 0.606], ["La", 0.777, 0.8508, 0.6816], ["O", 0.9525, 0.4735, 0.7173], ["La", 0.7494, 0.5297, 0.8765], ["O", 0.1625, 0.0003, 0.7749], ["La", 0.3797, 0.8855, 0.5211], ["O", 0.2571, 0.1855, 0.4685], ["La", 0.7725, 0.1586, 0.7151], ["O", 0.5304, 0.5778, 0.8676], ["O", 0.9138, 0.061, 0.8753], ["La", 0.1284, 0.1269, 0.5235], ["O", 0.5055, 0.511, 0.4792], ["O", 0.1802, 0.9217, 0.513], ["O", 0.9424, 0.003, 0.7162], ["O", 0.4776, 0.9337, 0.6459], ["O", 0.9855, 0.0391, 0.4708], ["O", 0.5159, 0.7217, 0.9532], ["La", 0.5918, 0.1308, 0.6232], ["O", 0.7984, 0.579, 0.5481], ["O", 0.3786, 0.3631, 0.4394], ["O", 0.6799, 0.3049, 0.6647], ["O", 0.1036, 0.8747, 0.8701], ["O", 0.2571, 0.6386, 0.8635], ["La", 0.1055, 0.8418, 0.723], ["La", 0.8885, 0.8547, 0.9049], ["La", 0.7695, 0.0323, 0.5104], ["O", 0.6277, 0.3319, 0.8775], ["O", 0.7369, 0.0199, 0.785], ["O", 0.8664, 0.8667, 0.4389], ["La", 0.2229, 0.343, 0.6145], ["O", 0.0132, 0.2222, 0.9538], ["La", 0.0476, 0.6662, 0.8232], ["O", 0.2259, 0.0368, 0.9591], ["O", 0.3942, 0.2096, 0.6373], ["O", 0.4038, 0.1787, 0.7648], ["La", 0.8287, 0.7709, 0.5827], ["La", 0.5734, 0.2059, 0.8151], ["O", 0.9411, 0.2345, 0.665], ["La", 0.4509, 0.9559, 0.7179], ["Y", 0.6382, 0.6445, 0.5127], ["La", 0.1066, 0.155, 0.7077], ["O", 0.0181, 0.2186, 0.7723], ["O", 0.9232, 0.9558, 0.5581], ["La", 0.1792, 0.518, 0.7239], ["La", 0.4845, 0.207, 0.5051], ["O", 0.0933, 0.6489, 0.5446], ["O", 0.6158, 0.8193, 0.7281], ["La", 0.9705, 0.4443, 0.5382], ["La", 0.0482, 0.4333, 0.9151], ["La", 0.4287, 0.4199, 0.9006], ["La", 0.3884, 0.5894, 0.8055], ["O", 0.6223, 0.1282, 0.9837], ["La", 0.234, 0.2675, 0.8099], ["Y", 0.2999, 0.0184, 0.6202], ["La", 0.4538, 0.305, 0.707], ["La", 0.0487, 0.781, 0.4923], ["O", 0.9826, 0.6295, 0.893], ["O", 0.6273, 0.1418, 0.5503], ["O", 0.603, 0.0763, 0.878], ["O", 0.3696, 0.8764, 0.9889], ["O", 0.9395, 0.8156, 0.7817], ["O", 0.1902, 0.3658, 0.5404], ["O", 0.7744, 0.0226, 0.6398], ["O", 0.7831, 0.984, 0.9537], ["O", 0.0322, 0.473, 0.613], ["La", 0.4615, 0.7187, 0.6199], ["O", 0.932, 0.23, 0.5521], ["O", 0.3853, 0.4793, 0.7427], ["O", 0.4023, 0.3715, 0.8319], ["O", 0.6925, 0.8368, 0.5322], ["O", 0.3835, 0.8698, 0.4378], ["O", 0.6994, 0.215, 0.4679], ["O", 0.7287, 0.5325, 0.951], ["O", 0.9547, 0.7659, 0.6507], ["O", 0.7018, 0.6859, 0.4529], ["O", 0.1206, 0.47, 0.7948], ["O", 0.8792, 0.3805, 0.9858], ["Y", 0.9355, 0.1106, 0.6066], ["O", 0.3108, 0.5422, 0.5996], ["La", 0.9495, 0.025, 0.7989], ["La", 0.2946, 0.5498, 0.5258], ["O", 0.238, 0.9875, 0.6868], ["O", 0.3063, 0.1003, 0.8599], ["O", 0.0222, 0.5474, 0.4695], ["O", 0.8887, 0.3584, 0.8768], ["O", 0.2182, 0.728, 0.7766], ["La", 0.8647, 0.4299, 0.6567], ["La", 0.1133, 0.1038, 0.9017], ["La", 0.7688, 0.1935, 0.9073], ["O", 0.8318, 0.5853, 0.8115], ["O", 0.5741, 0.1054, 0.7022], ["O", 0.3605, 0.0837, 0.5497], ["O", 0.2664, 0.4953, 0.9511], ["O", 0.2279, 0.3319, 0.6914], ["O", 0.1697, 0.3023, 0.8805], ["La", 0.709, 0.8047, 0.7934], ["O", 0.7271, 0.7717, 0.8699], ["O", 0.1246, 0.6313, 0.9905], ["Y", 0.534, 0.765, 0.8856], ["O", 0.2193, 0.6899, 0.6823], ["La", 0.4364, 0.0627, 0.9175], ["La", 0.1332, 0.6832, 0.6171], ["La", 0.2846, 0.9014, 0.825], ["O", 0.4536, 0.2682, 0.9562], ["O", 0.2963, 0.8309, 0.5931], ["O", 0.7098, 0.2952, 0.7692], ["O", 0.249, 0.7078, 0.4712]]}, "structure_after_r2scan": {"lattice_angstrom": [[10.88, 0.0, 0.0], [0.0, 10.88, 0.0], [0.0, 0.0, 32.056]], "sites_fractional": [["Si", 0.9619, 0.9831, 0.4233], ["Si", 0.2746, 0.2565, 0.4235], ["Si", 0.9731, 0.4781, 0.4266], ["Si", 0.2773, 0.7611, 0.4245], ["Si", 0.4828, 0.9761, 0.4237], ["Si", 0.7641, 0.2712, 0.4259], ["Si", 0.4783, 0.4753, 0.4291], ["Si", 0.7664, 0.7615, 0.4164], ["Si", 0.1224, 0.37, 0.3861], ["Si", 0.3802, 0.1212, 0.3805], ["Si", 0.1227, 0.8743, 0.3864], ["Si", 0.3782, 0.6183, 0.3831], ["Si", 0.6253, 0.3801, 0.3843], ["Si", 0.8668, 0.1285, 0.3811], ["Si", 0.625, 0.8772, 0.3796], ["Si", 0.881, 0.6196, 0.3794], ["Si", 0.0012, 0.2491, 0.3402], ["Si", 0.2473, 0.9979, 0.3405], ["Si", 0.0048, 0.7504, 0.3396], ["Si", 0.2462, 0.4966, 0.3411], ["Si", 0.5045, 0.2514, 0.3398], ["Si", 0.7477, 0.0026, 0.338], ["Si", 0.4993, 0.7468, 0.3394], ["Si", 0.7478, 0.5003, 0.3391], ["Si", 0.125, 0.125, 0.297], ["Si", 0.375, 0.375, 0.297], ["Si", 0.125, 0.625, 0.297], ["Si", 0.375, 0.875, 0.297], ["Si", 0.625, 0.125, 0.297], ["Si", 0.875, 0.375, 0.297], ["Si", 0.625, 0.625, 0.297], ["Si", 0.875, 0.875, 0.297], ["Si", 0.0, 0.0, 0.2545], ["Si", 0.25, 0.25, 0.2545], ["Si", 0.0, 0.5, 0.2545], ["Si", 0.25, 0.75, 0.2545], ["Si", 0.5, 0.0, 0.2545], ["Si", 0.75, 0.25, 0.2545], ["Si", 0.5, 0.5, 0.2545], ["Si", 0.75, 0.75, 0.2545], ["Si", 0.125, 0.375, 0.2121], ["Si", 0.375, 0.125, 0.2121], ["Si", 0.125, 0.875, 0.2121], ["Si", 0.375, 0.625, 0.2121], ["Si", 0.625, 0.375, 0.2121], ["Si", 0.875, 0.125, 0.2121], ["Si", 0.625, 0.875, 0.2121], ["Si", 0.875, 0.625, 0.2121], ["Si", 0.0, 0.25, 0.1697], ["Si", 0.25, 0.0, 0.1697], ["Si", 0.0, 0.75, 0.1697], ["Si", 0.25, 0.5, 0.1697], ["Si", 0.5, 0.25, 0.1697], ["Si", 0.75, 0.0, 0.1697], ["Si", 0.5, 0.75, 0.1697], ["Si", 0.75, 0.5, 0.1697], ["Si", 0.125, 0.125, 0.1273], ["Si", 0.375, 0.375, 0.1273], ["Si", 0.125, 0.625, 0.1273], ["Si", 0.375, 0.875, 0.1273], ["Si", 0.625, 0.125, 0.1273], ["Si", 0.875, 0.375, 0.1273], ["Si", 0.625, 0.625, 0.1273], ["Si", 0.875, 0.875, 0.1273], ["Si", 0.9969, 0.0036, 0.0853], ["Si", 0.2487, 0.2517, 0.0841], ["Si", 0.9984, 0.5013, 0.0836], ["Si", 0.2544, 0.7471, 0.0859], ["Si", 0.5009, 0.9995, 0.0858], ["Si", 0.7468, 0.2525, 0.0847], ["Si", 0.5003, 0.5001, 0.0831], ["Si", 0.749, 0.7508, 0.0838], ["Si", 0.1231, 0.3738, 0.0401], ["Si", 0.3763, 0.1244, 0.0439], ["Si", 0.1263, 0.8762, 0.0471], ["Si", 0.3783, 0.6268, 0.0399], ["Si", 0.6243, 0.376, 0.0396], ["Si", 0.8701, 0.1263, 0.0422], ["Si", 0.6234, 0.8769, 0.0417], ["Si", 0.8703, 0.6263, 0.0401], ["Si", 0.9723, 0.269, 0.9997], ["Si", 0.2647, 0.9812, 0.0046], ["Si", 0.0225, 0.7396, 0.0046], ["Si", 0.2295, 0.522, 0.9995], ["Si", 0.515, 0.2276, 0.9998], ["Si", 0.7283, 0.0206, 0.9997], ["Si", 0.4814, 0.7771, 0.9979], ["Si", 0.7656, 0.4836, 0.9962], ["O", 0.8717, 0.3709, 0.4417], ["O", 0.5226, 0.0179, 0.4709], ["O", 0.4699, 0.7828, 0.8147], ["La", 0.8819, 0.3863, 0.785], ["O", 0.6656, 0.7165, 0.6298], ["O", 0.0067, 0.8091, 0.9602], ["O", 0.46, 0.6828, 0.5452], ["O", 0.349, 0.8555, 0.8937], ["La", 0.1931, 0.7305, 0.9181], ["O", 0.1289, 0.1238, 0.6039], ["La", 0.7619, 0.8467, 0.6806], ["O", 0.9332, 0.4568, 0.7178], ["La", 0.7348, 0.52, 0.8774], ["O", 0.1469, 0.9915, 0.773], ["La", 0.3778, 0.881, 0.5207], ["O", 0.2565, 0.1859, 0.4674], ["La", 0.7642, 0.1535, 0.7165], ["O", 0.5105, 0.5701, 0.8705], ["O", 0.9031, 0.0532, 0.8751], ["La", 0.1261, 0.1243, 0.5222], ["O", 0.506, 0.5072, 0.4781], ["O", 0.1796, 0.9207, 0.5098], ["O", 0.9261, 0.9904, 0.7132], ["O", 0.4676, 0.9249, 0.6439], ["O", 0.9816, 0.0424, 0.469], ["O", 0.5321, 0.7488, 0.9522], ["La", 0.5835, 0.1214, 0.622], ["O", 0.7982, 0.5822, 0.5463], ["O", 0.3766, 0.3633, 0.4374], ["O", 0.6668, 0.2973, 0.6639], ["O", 0.0876, 0.8598, 0.8661], ["O", 0.2265, 0.6015, 0.8648], ["La", 0.0892, 0.8279, 0.7211], ["La", 0.8729, 0.8451, 0.9052], ["La", 0.7695, 0.0348, 0.5099], ["O", 0.6169, 0.3162, 0.8763], ["O", 0.7237, 0.0037, 0.784], ["O", 0.8648, 0.8658, 0.4378], ["La", 0.2127, 0.3355, 0.6142], ["O", 0.0075, 0.2216, 0.953], ["La", 0.0289, 0.654, 0.8224], ["O", 0.2191, 0.033, 0.9596], ["O", 0.3851, 0.2, 0.6384], ["O", 0.3944, 0.1539, 0.7634], ["La", 0.8173, 0.7743, 0.5831], ["La", 0.56, 0.1845, 0.8161], ["O", 0.9277, 0.2219, 0.6622], ["La", 0.4401, 0.9444, 0.717], ["Y", 0.6362, 0.6439, 0.5117], ["La", 0.092, 0.1409, 0.7069], ["O", 0.9892, 0.2017, 0.7698], ["O", 0.9291, 0.9434, 0.5542], ["La", 0.1616, 0.5019, 0.7237], ["La", 0.4823, 0.2045, 0.5043], ["O", 0.0924, 0.6397, 0.5439], ["O", 0.5989, 0.8021, 0.7259], ["La", 0.9633, 0.4407, 0.5374], ["La", 0.043, 0.4291, 0.9124], ["La", 0.4126, 0.4019, 0.8997], ["La", 0.367, 0.5763, 0.8067], ["O", 0.6231, 0.1259, 0.984], ["La", 0.2234, 0.2557, 0.8089], ["Y", 0.2911, 0.0102, 0.6194], ["La", 0.4414, 0.2899, 0.7079], ["La", 0.0424, 0.781, 0.4945], ["O", 0.9612, 0.6232, 0.893], ["O", 0.6274, 0.1464, 0.5497], ["O", 0.5928, 0.0548, 0.8795], ["O", 0.3691, 0.8791, 0.9884], ["O", 0.9227, 0.8007, 0.7786], ["O", 0.183, 0.3589, 0.5402], ["O", 0.7657, 0.9987, 0.6296], ["O", 0.7835, 0.9811, 0.9551], ["O", 0.0202, 0.465, 0.6121], ["La", 0.4534, 0.71, 0.6189], ["O", 0.9247, 0.2186, 0.5496], ["O", 0.3654, 0.4597, 0.7451], ["O", 0.3913, 0.3545, 0.8304], ["O", 0.687, 0.8374, 0.5306], ["O", 0.3807, 0.8681, 0.4366], ["O", 0.6959, 0.2119, 0.4657], ["O", 0.7156, 0.5254, 0.9517], ["O", 0.9445, 0.7591, 0.652], ["O", 0.6968, 0.6861, 0.4515], ["O", 0.1028, 0.4526, 0.7941], ["O", 0.8758, 0.3806, 0.9855], ["Y", 0.9292, 0.1012, 0.6041], ["O", 0.3029, 0.5341, 0.5997], ["La", 0.9343, 0.0086, 0.7991], ["La", 0.2885, 0.5442, 0.5252], ["O", 0.2224, 0.9743, 0.6846], ["O", 0.2992, 0.0883, 0.8604], ["O", 0.0178, 0.5424, 0.4693], ["O", 0.8787, 0.3529, 0.8761], ["O", 0.2013, 0.7136, 0.7775], ["La", 0.8492, 0.4214, 0.6559], ["La", 0.1036, 0.0952, 0.9024], ["La", 0.7584, 0.1845, 0.9078], ["O", 0.8125, 0.5726, 0.8106], ["O", 0.5743, 0.0865, 0.7], ["O", 0.3608, 0.0785, 0.5499], ["O", 0.2621, 0.4914, 0.9511], ["O", 0.2144, 0.3179, 0.6918], ["O", 0.1619, 0.2911, 0.8791], ["La", 0.6964, 0.7833, 0.7906], ["O", 0.7178, 0.761, 0.8667], ["O", 0.1228, 0.6304, 0.9903], ["Y", 0.5254, 0.761, 0.8835], ["O", 0.201, 0.6743, 0.6827], ["La", 0.4271, 0.0431, 0.9195], ["La", 0.1223, 0.6764, 0.6166], ["La", 0.2734, 0.897, 0.8225], ["O", 0.4501, 0.2565, 0.9553], ["O", 0.2846, 0.824, 0.5917], ["O", 0.6907, 0.281, 0.77], ["O", 0.245, 0.704, 0.4703]]}, "definitions": "The barrier for holes is the channel's valence edge less the insulator's, and that for electrons is the insulator's conduction edge less the channel's. By our own rule, the glass's valence edge passes over one filled level for every 20 anions, which in oxides usually puts it 0.2 to 0.7 eV under the highest, and with nitrogen can put it further. Its conduction edge passes over up to as many empty levels that are spread over fewer than ten atoms.", "run_times": ["r²SCAN and HSE06 on the channel's crystal in our DFT code (8 atoms): 26 s on 16 vCPUs (Intel Xeon).", "melt, quench and vibrations of the glass with PET-MAD, 6 runs (95 atoms): 1,788 to 1,852 s each on 4 vCPUs (AMD EPYC).", "r²SCAN relaxation of the glass in our DFT code, 6 runs (95 atoms): 297 to 774 s each on 16 vCPUs (AMD EPYC, Intel Xeon).", "levels of the glass in our DFT code, once with HSE06 and twice with dielectric-dependent PBE0, 6 runs (95 atoms): 332 to 578 s each on 16 vCPUs (AMD EPYC, Intel Xeon).", "melt and quench of the insulator on the channel with PET-MAD, 10 runs (204 atoms): 980 to 2,037 s each on 16 vCPUs (AMD EPYC).", "r²SCAN relaxation of the stack in our DFT code, 10 runs (204 atoms): 153 to 421 s each on 16 vCPUs (AMD EPYC, Intel Xeon)."]}